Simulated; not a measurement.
{"material": "amorphous Sn₁₅Ge₁₄Te₇₁", "nominal_atomic_percent": {"Ge": 14.0, "Sn": 15.0, "Te": 71.0}, "how_its_cells_were_made": "A learned potential (a NEP) cooled 6 melts of about 100 atoms (starting temperature 1200 K) at 0.7 K/ps, under 0.3 GPa, and another, PET-MAD, annealed them. VASP, in r²SCAN+rVV10 without spin, then relaxed each glass's atoms and volume at 0 K. The melts were cooled under a load, which was chosen to bring six trial glasses near their measured densities. So fast a quench leaves more disorder than a real glass has, and the composition may really crystallise or unmix.", "cells": 6, "density": {"method": "The volume that VASP's r²SCAN+rVV10 gave after the learned potential's quench.", "known_error": "It was about 4% under the measured density in 32 chalcogenide glasses and films.", "g_per_cm3": 5.7}, "thermal_conductivity": {"method": "Calculated by the harmonic theory of Allen and Feldman, in r²SCAN+rVV10 without spin, by our plane-wave PAW DFT code. That relaxed each cell's atoms again at its volume, to 0.003 eV/Å, and found its force constants by perturbation theory, at 300 eV and Γ. They were interpolated to 4×4×4 wavevectors, with the long-ranged forces of the Born charges. Those forces are left out in cells 1, 3, 4, 5 and 6, where the filled and empty levels at that k-point, which may be a defect's, lie within 0.5 eV, and the levels there are smeared by 0.05 eV. A mode's diffusivity sums its couplings to the others by the heat flux, and we gave that sum's delta function a Gaussian's standard deviation of 0.27 to 0.28 meV, which is four spacings of the lower half of the modes. The modes have Bose–Einstein statistics, and the structure is frozen at every temperature. Anharmonicity, the long free paths of sound waves, any electrons' heat and a film's interfaces are left out.", "known_error": "It usually reads low, and it failed its check on changes. For about 35 chalcogenide glasses and films at room temperature, it gave a median of about 0.75 of the measured value, and 0.6 to 1.15 for eight in ten. Most bulk selenides read about 0.7, as did Ge₂Sb₂Te₅, the best-measured film, while one laboratory's films and two Te-rich glasses mostly read high. It followed the changes among bulk Ge–Ga–Se glasses, but among like tellurides it did worse than assuming none. Other temperatures are unchecked, and many such glasses soften or crystallise below 600 K.", "numerical_tests": "In tests on about ten chalcogenide cells, another k-point moved the value at 300 K by up to 4%, and the recommended 500 eV by about 1% at most. Leaving out the Born charges' forces lowered it by 2 to 6%. VASP's force constants, with our own sum, gave 7% more in one cell. Twice the atoms moved GeSe₂'s by −1 ± 3%.", "cautions": ["Some of these results are doubtful; see the notes after them."], "at_300_k_w_per_m_k": 0.145, "its_standard_error_over_the_cells": 0.004, "by_cell_at_300_k_w_per_m_k": {"1": 0.142, "2": 0.132, "3": 0.151, "4": 0.136, "5": 0.15, "6": 0.16}, "thermal_diffusivity_at_300_k_mm2_per_s": 0.124, "by_temperature_w_per_m_k": {"100 K": 0.137, "150 K": 0.142, "200 K": 0.144, "250 K": 0.145, "300 K": 0.145, "400 K": 0.146, "500 K": 0.146, "600 K": 0.146}, "notes_on_the_results": {"cautions": ["In cells 4 and 6, some interpolated modes away from Γ are imaginary, and are left out."]}}, "minimum_thermal_conductivity": {"method": "Cahill and Pohl's formula, for comparison, with the speeds of sound from Voigt's averages of VASP's r²SCAN+rVV10 elastic constants. For those a learned potential proposed how the ions follow a strain.", "known_error": "It reads high. For about 35 chalcogenides, the value at 300 K was a median 1.3 times the measured one, and 1.1 to 2.1 for eight in ten. Such cells' Young's moduli average about 14% under the measured ones, so the speeds are probably a little low.", "longitudinal_and_transverse_speeds_km_per_s": [2.27, 1.19], "at_300_k_w_per_m_k": 0.24, "at_high_temperature_w_per_m_k": 0.24}, "thermodynamics": {"method": "Our harmonic sums over the same r²SCAN+rVV10 modes of our DFT code, at constant volume.", "known_error": "They weren't checked against measurements. They leave out anharmonicity, expansion, the glass transition and the configurational entropy.", "heat_capacity_j_per_g_k": {"100 K": 0.175, "150 K": 0.193, "200 K": 0.2, "250 K": 0.203, "300 K": 0.205, "400 K": 0.207, "500 K": 0.208, "600 K": 0.209}, "vibrational_entropy_at_300_k_j_per_k_and_mole_of_atoms": 49.8, "zero_point_energy_mev_per_atom": 17.7}, "vibrations": {"method": "Our sums over the same harmonic r²SCAN+rVV10 modes and Allen–Feldman diffusivities of our DFT code, with the cells pooled. A participation ratio is 1 where all atoms share a mode's energy equally.", "known_error": "They weren't checked against measurements. In four cells of various glasses, VASP's wavenumbers agreed within about 5 cm⁻¹ (root mean square). So small a cell describes the lowest band poorly, and overstates a localised mode's participation ratio.", "columns": ["per cent of the modes", "their mean diffusivity in mm²/s", "per cent of the conductivity at 300 K", "their mean participation ratio at Γ", "per cent of the infrared intensity at Γ, by the Born charges of cell 2"], "by_wavenumber_per_cm": {"0 to 20": [3.5, 0.469, 13.7, 0.36, 0.8], "20 to 40": [12.8, 0.271, 28.7, 0.49, 4.4], "40 to 60": [16.8, 0.184, 25.5, 0.49, 9.6], "60 to 80": [15.7, 0.127, 16.3, 0.44, 12.7], "80 to 100": [10.9, 0.079, 7.0, 0.29, 15.0], "100 to 120": [9.7, 0.049, 3.9, 0.22, 14.5], "120 to 140": [9.2, 0.041, 3.1, 0.21, 10.2], "140 to 160": [6.7, 0.024, 1.3, 0.12, 10.8], "160 to 180": [4.6, 0.008, 0.3, 0.07, 4.6], "180 to 200": [2.6, 0.004, 0.1, 0.04, 5.6], "200 to 220": [4.5, 0.005, 0.2, 0.04, 6.0], "220 to 240": [2.5, 0.003, 0.1, 0.03, 5.7], "240 to 260": [0.3, 0.0, 0.0, 0.02, 0.2], "260 to 280": [0.1, 0.0, 0.0, 0.02, 0.0]}}, "run_times": ["r²SCAN+rVV10 relaxation, perturbation theory and Allen–Feldman sums in our DFT code, 5 runs (100 atoms): 2,859 to 3,283 s each on 16 vCPUs (AMD EPYC).", "r²SCAN+rVV10 relaxation, perturbation theory with a field and Allen–Feldman sums in our DFT code (100 atoms): 4,040 s on 16 vCPUs (AMD EPYC)."]}